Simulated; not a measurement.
{"formula": "Ca2Au3ZnAl4", "space_group": "P-4m2", "property": "plasma frequency and Fermi velocity", "method": {"name": "r²SCAN", "program": "The DFT code and BoltzTraP2 26.3.1", "known_error": "In our tests on 28 metals, its plasma frequencies missed the measured ones by 13% in the median and were mostly too high, most of all in the magnets Fe and FeSn, at 1.7 and 2.6 times the measured."}, "notes": ["BoltzTraP2 interpolated the bands from 1650 irreducible k-points. The sums over the Fermi surface are at 300 K, without spin–orbit coupling. The plasma frequency is Drude's, unscreened. All electrons are taken to have one mean free path λ, which isn't calculated. Correlations that make electrons heavier are left out."], "structure": {"cell": {"a": 4.303, "c": 10.723}, "sites": [["Ca", "2g", 0, 0.5, 0.2472], ["Au", "1a", 0, 0, 0], ["Au", "2g", 0, 0.5, 0.6334], ["Zn", "1b", 0.5, 0.5, 0], ["Al", "1c", 0.5, 0.5, 0.5], ["Al", "1d", 0, 0, 0.5], ["Al", "2g", 0, 0.5, 0.8678]], "relaxed_in": "r²SCAN", "starting_structure": "a calculated one from the Alexandria database"}, "values": {"plasma_frequency_eV": 5.61, "rms_fermi_velocity_1e5_m_per_s": 7.7, "resistivity_times_mean_free_path_1e-16_ohm_m2": 12.3, "lowest_plasma_frequency_eV": 4.46, "highest_plasma_frequency_eV": 6.1, "resistivity_times_mean_free_path_along_best_axis_1e-16_ohm_m2": 10.3, "resistivity_times_mean_free_path_along_worst_axis_1e-16_ohm_m2": 20.0}, "ground_state": {"method": "r²SCAN", "program": "dft", "energy_above_hull_meV_per_atom": 20, "magnetic_order": "none"}, "notes_on_the_results": {"notes": ["The plasma frequency is 6.10 eV in the ab plane and 4.46 along c, with a root mean square of 5.61. On their own k-mesh, these sums have 0.40 states per eV and atom at the Fermi level.", "The resistivity times λ is 10.3 × 10⁻¹⁶ Ω m² in the ab plane and 20.0 along c, with a harmonic mean of 12.3."]}, "run_times": {"this_property": ["r²SCAN single point with band energies (10 atoms, 256 k-points, bands at 50 k-points): 27 s on 4 vCPUs (AMD EPYC).", "r²SCAN single point with band energies, 9 runs (10 atoms, 256 k-points): from 14 s (bands at 252 k-points) to 32 s (bands at 825 k-points) on 16 vCPUs (AMD EPYC), summing to 3.1 min.", "BoltzTraP2, band interpolation and Boltzmann transport, 5 runs (10 atoms, 7 bands): from 6 s (50 irreducible k-points) to 23 s (1,650 irreducible k-points) on 4 vCPUs (AMD EPYC), summing to 55 s.", "Together these used 56 vCPU-minutes."]}}